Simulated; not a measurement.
{"material": "amorphous Y₂O₃", "defect": "interstitial Na", "method": "These results are calculated by density functional theory, in the hybrid HSE06 unless a key names another functional. The film is modelled by 6 periodic cells, with no surface, which were chosen from 12 for a low energy and a wide gap. First the learned potential PET-MAD-S 1.6 quenched them from the melt at about 600 K/ps, with springs to keep hot anions from pairing. r²SCAN then aged each by keeping whichever of over 100 local disturbances lowered it, and r²SCAN+rVV10 relaxed it to zero stress. Plain r²SCAN then relaxed its atoms once more. Each site is a random hollow of a cell. The film only relaxes about the defect, and isn't melted or annealed with it, so an impurity that was there during growth may be bonded otherwise. The search can move the defect by a bond or more, and to another place at each charge. Our plane-wave PAW DFT code relaxed each charge at fixed volume and spin, first in r²SCAN (500 eV) from distorted starts and from the neighbouring charges' structures, and then in HSE06 (450 eV) from the best of those, at the k-point (¼, ¼, ¼), with Γ too for the band edges. Spin–orbit coupling and zero-point motion are left out. Charged cells have Kumagai and Oba's correction, and vertical levels that of Gake et al., both in our own code, with the film's dielectric constants from perturbation theory in r²SCAN, at Γ in one to three of its cells.", "known_error": "In our tests, mostly on vacancies, H and main-group guests in oxides and nitrides, a site's thermodynamic level in HSE06 moved by 0.05 eV in VASP at the same structures (root mean square), by 0.2 in a cell four times as large, and by 0.2 with 60% more starts, which moved a mean of six sites by 0.1. Most hardly moved, and a few by 1 eV or more. Those starts moved HSE06's vertical levels by 0.4 eV, and formation energies in both HSE06 and r²SCAN by 0.2, apart from two sites in Si₃N₄. Where we compared them, HSE06's gaps of such cells lay from about 1.5 eV under measured ones (SiO₂ and AlN) to about 1 over (Nb₂O₅), so whether a level near an edge is in a real film's gap isn't settled.", "check_against_measurements": "In HSE06, eleven vertical levels in amorphous oxides were 0.9 eV from measured absorption, photoemission and detrapping energies (root mean square), which misses our bar of 0.6, though an absorption also has the attraction that these leave out. The error in a change was 1.2 eV, against 2.1 for predicting none. HSE06's thermodynamic levels in two silicate glasses failed against redox potentials in melts: under 80% of pairs were in order, and changes were worse than predicting none. A melt compensates each charge and these cells don't, and the errors follow the defect's charge, by about 1 eV for each unit.", "definitions": "A level is the Fermi level at which two relaxed charges are equal in energy, whatever barrier lies between them. A vertical level keeps the atoms of its first charge, and has no attraction between electron and hole. Each method's edges are its own highest filled and lowest empty levels of the same cell with nothing added. They can be tail states, and they and the film's own traps can lie on the miscoordinated atoms that a fast quench leaves. U is the level at which a charge gains an electron less that at which it loses one. It is given only at sites where every carrier is on or beside the defect, and the spin on the Na changes in both steps with no bond between anions made or broken, so its mean needn't be the difference of the mean levels. A carrier counts as spread if under about half of it lies in a sphere of 15 atoms' volume. So small a cell can't hold a shallow, hydrogen-like state. A state with no unpaired electron is spin-restricted. Each method has its own state of each charge, which is the lowest that it found, except that one with a spread carrier has to be 0.7 eV lower to count, and one with a carrier trapped elsewhere 0.5 eV. Charges that weren't tried can be lower, as the film itself can trap further carriers. A bond is any contact within 0.45 Å of the covalent radii's sum that no third atom bridges at over 80°. Formation energies have the Fermi level at the method's own valence edge, and exchange atoms with bcc Na. They leave out what the glass itself gained, where undoing the defect shows a gain. If the Na held all the change, its formal valence would be the charge. An atom's spin or share is that in its Voronoi cell.", "charges_tried": ["+1", "0"], "site": "2 of 6", "place_angstrom": [2.85, 0.68, 3.49], "the_host_cells_atoms_by_number_of_bonds_in_r2scan": {"O": {"3": 4, "4": 47, "5": 11, "6": 1}, "Y": {"5": 3, "6": 27, "7": 12}}, "structure_before_relaxing_made_from_the_r2scan_host": {"lattice_angstrom": [[11.455, 0.092, 0.089], [0.092, 11.572, -0.126], [0.09, -0.124, 11.455]], "positions_angstrom": {"O1": [4.15, 7.59, 1.45], "O2": [3.32, 0.15, 6.39], "O3": [8.5, 4.75, 6.51], "O4": [3.83, 10.41, 1.2], "O5": [8.92, -0.12, 9.25], "O6": [6.04, 8.79, 7.03], "O7": [9.26, 0.54, 0.74], "O8": [3.21, 8.21, 4.24], "O9": [7.37, 13.41, 3.68], "O10": [1.26, 9.61, 11.35], "O11": [6.5, 11.57, 6.21], "O12": [5.16, 11.05, 3.72], "O13": [8.3, 5.73, 9.24], "O14": [3.01, 2.7, 5.67], "O15": [9.29, 10.28, 6.3], "O16": [1.17, 6.9, 1.52], "O17": [6.45, 7.54, 3.89], "O18": [9.6, 9.3, 11.13], "O19": [0.4, 8.62, 5.49], "O20": [8.01, 2.88, 9.54], "O21": [9.29, 7.41, 6.0], "O22": [3.98, 9.68, 9.86], "O23": [5.86, 2.96, 6.08], "O24": [5.26, 3.22, 8.71], "O25": [3.63, 4.9, 2.21], "O26": [6.92, 2.19, 1.05], "O27": [11.32, 3.53, 6.54], "O28": [2.97, 9.13, 7.36], "O29": [8.6, 8.38, 8.49], "O30": [8.04, 9.95, 3.77], "O31": [5.69, 5.8, 7.68], "O32": [11.65, 6.33, 7.05], "O33": [6.07, 7.44, 9.97], "O34": [3.59, 5.32, 4.93], "O35": [9.76, 6.69, 3.42], "O36": [2.46, 3.6, 8.33], "O37": [0.7, 0.8, 0.2], "O38": [7.3, 8.3, 1.05], "O39": [4.67, 4.47, 11.12], "O40": [4.44, 2.32, 3.11], "O41": [-0.59, 4.27, 9.55], "O42": [10.25, 3.59, 0.99], "O43": [6.17, 0.18, 9.04], "O44": [7.22, 5.12, 11.94], "O45": [0.8, 5.19, 4.1], "O46": [1.7, 10.59, 3.31], "O47": [2.89, 6.92, 9.91], "O48": [2.9, 0.8, 9.14], "O49": [0.15, 7.43, 9.55], "O50": [6.61, 10.89, 0.46], "O51": [6.46, 4.93, 3.2], "O52": [9.55, 3.8, 3.85], "O53": [9.9, 0.8, 3.59], "O54": [0.5, 0.48, 5.97], "O55": [8.9, 1.73, 6.65], "O56": [0.16, 10.06, 8.44], "O57": [1.88, 4.11, 11.0], "O58": [9.65, 6.49, 0.62], "O59": [10.59, 9.57, 2.28], "O60": [4.03, 1.57, 0.29], "O61": [0.95, 2.18, 3.07], "O62": [2.92, 6.2, 7.37], "O63": [-0.2, 1.56, 8.88], "Y64": [9.75, 3.48, 7.99], "Y65": [6.03, 9.42, 4.78], "Y66": [4.6, 6.49, 3.45], "Y67": [7.4, 3.78, 4.8], "Y68": [0.33, 2.67, 10.79], "Y69": [7.76, 6.56, 2.3], "Y70": [6.23, 4.97, 9.73], "Y71": [1.9, -1.37, 5.56], "Y72": [1.86, 8.81, 9.34], "Y73": [5.47, 3.79, 1.54], "Y74": [1.27, 5.49, 8.82], "Y75": [7.63, 10.21, 7.83], "Y76": [5.14, 0.53, 1.92], "Y77": [10.67, 8.26, 7.6], "Y78": [8.28, 7.58, 10.51], "Y79": [7.5, 0.82, 10.76], "Y80": [4.35, 10.89, 8.0], "Y81": [6.79, 1.95, 7.79], "Y82": [10.51, 11.75, 7.42], "Y83": [4.1, 4.32, 6.89], "Y84": [-0.35, 5.28, 2.22], "Y85": [9.95, 8.81, 4.38], "Y86": [8.99, 4.65, -0.48], "Y87": [1.83, 1.78, 7.3], "Y88": [1.93, 6.74, 5.53], "Y89": [11.24, 8.05, 11.92], "Y90": [11.06, 2.31, 4.8], "Y91": [4.47, 7.55, 8.27], "Y92": [2.95, 5.94, 0.39], "Y93": [11.67, 0.2, 2.39], "Y94": [2.51, 8.91, 2.22], "Y95": [10.78, 11.05, 10.46], "Y96": [3.64, 2.83, 10.08], "Y97": [8.29, 11.86, 4.87], "Y98": [7.64, 6.74, 7.28], "Y99": [2.63, 3.6, 3.69], "Y100": [5.28, 8.99, 0.15], "Y101": [8.83, 2.24, 2.2], "Y102": [10.34, 5.51, 5.44], "Y103": [4.73, 1.3, 5.06], "Y104": [2.81, -0.21, 11.18], "Y105": [8.48, 10.14, 1.53], "Na106": [2.85, 0.68, 3.49]}}, "gap_in_hse06_ev": 5.22, "gap_in_r2scan_ev": 4.22, "levels": [{"charges": "+1/0", "above_valence_edge_in_hse06_ev": 4.72, "below_conduction_edge_in_hse06_ev": 0.5, "above_valence_edge_in_r2scan_ev": 3.9, "notes_on_hse06": ["Here a carrier lies mainly on the film's atoms beyond the defect's first neighbours at charge 0, in a trap that the film has anyway or that the defect made."]}], "gained_by_the_glass_itself_in_hse06_ev": 0.01, "states_in_hse06": [{"charge": "+1", "unpaired_electrons": 0, "lowest_of_the_charges_tried_at_fermi_levels": "below 4.72 eV", "formation_energy_in_r2scan_ev": -3.29, "correction_included_in_hse06_ev": 0.19, "bonds_of_the_added_Na": "O at 2.17, O at 2.20, O at 2.42, O at 2.47, O at 2.62 Å", "unpaired_electrons_tried_in_either_method": [0], "starts": {"HSE06": 2, "r²SCAN": 8}, "largest_force_ev_per_angstrom": 0.017, "relaxed_positions_of_atoms_that_moved_over_0.15_angstrom": {"O6": [5.84, 9.02, 7.1], "O8": [3.24, 8.36, 4.22], "O25": [3.72, 4.96, 2.32], "O34": [3.74, 5.55, 5.08], "O45": [0.94, 5.52, 4.27], "O57": [1.95, 3.83, 11.26], "O59": [10.48, 9.44, 2.27], "O60": [3.89, 1.47, 0.29], "O61": [0.91, 3.06, 3.04], "Y66": [4.68, 6.62, 3.48], "Y84": [-0.21, 5.05, 2.38], "Y88": [2.02, 6.97, 5.68], "Y89": [11.19, 7.9, 11.92], "Y90": [11.18, 2.34, 4.72], "Y93": [11.39, -0.21, 2.21], "Y99": [2.71, 3.97, 3.96], "Y105": [8.35, 10.07, 1.52], "Na106": [2.35, 2.38, 1.56]}}, {"charge": "0", "unpaired_electrons": 1, "carriers": "some trapped elsewhere in the film", "lowest_of_the_charges_tried_at_fermi_levels": "above 4.72 eV", "formation_energy_in_r2scan_ev": 0.61, "bonds_of_the_added_Na": "O at 2.17, O at 2.19, O at 2.39, O at 2.49, O at 2.66 Å", "atoms_with_most_spin": [{"atom": "Y75", "spin": 0.21, "from_the_added_atom_angstrom": 8.0, "bonds": "O at 2.18, O at 2.27, O at 2.27, O at 2.34, O at 2.38, O at 2.46 Å"}, {"atom": "Y78", "spin": 0.2, "from_the_added_atom_angstrom": 8.3, "bonds": "O at 2.19, O at 2.24, O at 2.25, O at 2.27, O at 2.35, O at 2.52 Å"}, {"atom": "Y100", "spin": 0.12, "from_the_added_atom_angstrom": 5.9, "bonds": "O at 2.26, O at 2.27, O at 2.28, O at 2.31, O at 2.34, O at 2.39 Å"}], "unpaired_electrons_tried_in_either_method": [1], "starts": {"HSE06": 2, "r²SCAN": 20}, "largest_force_ev_per_angstrom": 0.024, "relaxed_positions_of_atoms_that_moved_over_0.15_angstrom": {"O6": [5.81, 9.02, 7.1], "O14": [3.08, 2.79, 5.76], "O16": [1.14, 6.76, 1.45], "O28": [2.82, 9.05, 7.31], "O33": [5.87, 7.23, 10.1], "O34": [3.75, 5.55, 5.06], "O44": [7.23, 4.98, 12.0], "O45": [0.96, 5.53, 4.24], "O46": [1.61, 10.64, 3.2], "O50": [6.54, 10.9, 0.6], "O57": [1.94, 3.83, 11.25], "O59": [10.48, 9.41, 2.28], "O60": [3.88, 1.46, 0.3], "O61": [0.91, 3.06, 3.04], "Y66": [4.68, 6.62, 3.46], "Y78": [8.15, 7.68, 10.44], "Y84": [-0.2, 5.05, 2.35], "Y88": [2.04, 6.97, 5.67], "Y89": [11.18, 7.88, 11.88], "Y90": [11.17, 2.31, 4.7], "Y93": [11.38, -0.24, 2.19], "Y98": [7.73, 6.58, 7.28], "Y99": [2.71, 3.96, 3.96], "Y105": [8.35, 10.04, 1.53], "Na106": [2.35, 2.41, 1.55]}}]}